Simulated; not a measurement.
{"formula": "Na2Cu2ZrS4", "space_group": "C2/m", "property": "Bader charges", "method": {"name": "r²SCAN, with Bader's analysis of the density", "program": "our DFT code", "known_error": "In our tests on over 100 crystals, our DFT code's and VASP's mean charges of an element differed by 0.01 e in the median, and by about 0.3 e at most, in perchlorates, where our DFT code's match a calculation with all the electrons."}, "notes": ["Sites are numbered by element in the order of the structure's list, and are given only where an element's atoms differ by 0.05 e or more.", "A Bader charge is not an oxidation state: in a salt it's usually smaller, and in an alloy it also counts how the atoms share the space.", "Our own script averages the atoms' charges, and gives any maximum of the density on a bond between two like atoms of a non-metal or metalloid to those atoms.", "The remaining notes are on the crystal's structure and ground state.", "r²SCAN puts Cu's and Ag's filled d levels too high, so such a compound's gap is typically 0.6 to 1.1 eV too narrow, and can close."], "values": {"mean_charges_e": {"Na": 0.87, "Cu": 0.44, "Zr": 2.14, "S": -1.19}, "charges_of_unlike_sites_e": {"S1": -1.15, "S2": -1.23}, "mean_basin_volumes_Å3": {"Na": 9.5, "Cu": 12.4, "Zr": 12.4, "S": 27.5}}, "structure": {"cell": {"a": 13.676, "b": 3.728, "c": 7.068, "beta": 112.45}, "sites": [["Na", "4i", 0.138, 0, 0.5591], ["Cu", "4i", 0.32, 0, 0.0116], ["Zr", "2a", 0, 0, 0], ["S", "4i", 0.2045, 0, 0.2008], ["S", "4i", 0.4891, 0, 0.2469]], "relaxed_in": "r²SCAN", "starting_structure": "a calculated one from the Materials Project"}, "ground_state": {"method": "r²SCAN", "program": "our DFT code", "energy_above_hull_meV_per_atom": 1, "magnetic_order": "none"}, "run_times": {"this_property": ["Our DFT code, r²SCAN single point with Bader charges (9 atoms, 240 k-points): 21 s on 4 vCPUs (AMD EPYC)."]}}